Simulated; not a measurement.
{"material": "amorphous Hf₀.₉B₀.₁O₁.₉₅ on Si", "family": "amorphous insulators on silicon, germanium and other cubic channels", "design": {"channel": "Si", "host": "Hf", "guest": "B", "share": 0.1, "nitrogen": 0}, "what": "one periodic stack of amorphous Hf₀.₉B₀.₁O₁.₉₅ and Si(001), with two interfaces", "formula": "Hf34B4O90Si88", "method": "A stack is periodic, with two abrupt interfaces on Si(001), and has no native oxide, interlayer, hydrogen or fixed charge. The insulator has just enough extra anions to take the electrons of the faces' cut bonds. The insulator was melted and quenched between the faces by the learned potential PET-MAD, with every mass set to 25 u, under restraints that keep the channel whole, its back bonds free of anions, the anions apart and the film unpolarised. Then r²SCAN relaxed it for up to about eight steps at one k-point, with the channel's inner planes held, and lined up the two sides by the potentials at their atoms. The insulator's edges are medians over 6 cells of the glass alone, which PET-MAD quenched and r²SCAN relaxed. They are from PBE0 with 1/ε∞ of exact exchange, in one snapshot of PET-MAD's zero-point and 300 K vibrations. The channel's edges are HSE06's at r²SCAN's lattice, with the valence edge raised as spin–orbit coupling raises r²SCAN's. The code is our DFT code, but for the channel's lattice and spin–orbit shift and the glass's ε∞, which are VASP's.", "check_against_measurements": {"summary": "This method failed its check, against internal photoemission from one group on 12 channels and photoemission from seven groups on silicon. Between channels, a change in the insulator's conduction edge over the channel's valence edge was 0.68 eV off (root mean square), where 0.5 was allowed and predicting no change gives 0.70. A change of insulator was 0.69 eV off for electrons, against 0.64, and 0.87 for holes, against 0.92. Without silica, both were about twice as far off as predicting no change. Against internal photoemission, the conduction edges of insulators other than silica lay 0.5 eV too low on silicon, on average, and 0.5 eV too high on germanium. Barriers for holes were 0.7 eV too high on average, and Al₂O₃'s and HfO₂'s on silicon 0.9 to 2.3 eV too high. Nine of the alloy channels weren't compared, SiGe among them. The channel's gap, which the barrier for electrons subtracts, is unchecked, as are the density, the permittivity and the bonds.", "properties": {}}, "caveats": ["The potential feels no long-range field, and it sets where the ions near the interface end up, and so the interface's dipole. Melting eight pairs again in r²SCAN moved their mean barriers by up to 0.7 eV, and the standard errors leave that out.", "A stack has a gap if r²SCAN gives it over 0.3 eV at its one k-point. The others are averaged in, and the mean is unsound if they are the majority.", "By our own rule, a cell is partly crystallised if its cations' strongest Bragg peak is over half a perfect crystal's. Glassy ones have 0.15 to 0.4 of it, and some lie between.", "The hybrid's gaps of these glasses can miss those of real films by about 2 eV either way. Silica's is 9.9 eV against a measured 8.9 (Afanas'ev and Stesmans, 2000)."], "against_photoemission": "This very pair wasn't compared. In the check's HfO₂ on Si, the insulator's conduction edge over the channel's valence edge is 0.65 eV below the median of 3 series of measurements (whose values span 0.1 eV), and the barrier for holes is 1.12 eV above the median of 6 series of measurements (whose values span 0.6 eV). In the check's Hf₀.₉Si₀.₁O₂ on Si, the insulator's conduction edge over the channel's valence edge is 0.25 eV below one group's measured value, and the barrier for holes is 0.63 eV above one group's measured value. This design may miss by another amount.", "this_stack": {"electron_barrier_ev": 1.237, "hole_barrier_ev": 3.916, "r2scan_gap_at_one_k_point_ev": 1.221}, "mean_of_all_stacks": {"electron_barrier_ev": 1.274, "hole_barrier_ev": 3.879, "percent_with_a_gap": 100.0}, "partly_crystallised": false, "strongest_bragg_peak_of_the_cations": 0.368, "mean_atom_of_the_channel_faces": {"bonds_to_insulator_anions": 2.062, "bonds_to_insulator_cations": 0.0, "bonds_along_the_face": 0.0, "share_with_under_four_bonds": 0.0}, "largest_force_left_ev_angstrom": 0.125, "quench_ps": 13.8, "structure_from_learned_potential": {"lattice_angstrom": [[10.88, 0.0, 0.0], [0.0, 10.88, 0.0], [0.0, 0.0, 29.92]], "sites_fractional": [["Si", 0.0568, 0.0492, 0.4582], ["Si", 0.2526, 0.2536, 0.4412], ["Si", 0.9736, 0.469, 0.4613], ["Si", 0.2669, 0.7766, 0.4527], ["Si", 0.4827, 0.973, 0.4525], ["Si", 0.7446, 0.2817, 0.4612], ["Si", 0.4531, 0.4582, 0.4595], ["Si", 0.7532, 0.7524, 0.4546], ["Si", 0.1133, 0.3804, 0.407], ["Si", 0.3836, 0.1194, 0.4052], ["Si", 0.127, 0.8876, 0.4091], ["Si", 0.3696, 0.6198, 0.4131], ["Si", 0.6131, 0.3795, 0.4107], ["Si", 0.8722, 0.1301, 0.419], ["Si", 0.6263, 0.8701, 0.4076], ["Si", 0.8788, 0.6213, 0.4129], ["Si", 0.9909, 0.2465, 0.3651], ["Si", 0.252, 0.0006, 0.3614], ["Si", 0.0004, 0.7516, 0.3662], ["Si", 0.2464, 0.5027, 0.3641], ["Si", 0.5038, 0.2507, 0.3625], ["Si", 0.7545, 0.0035, 0.3667], ["Si", 0.4974, 0.743, 0.3648], ["Si", 0.7484, 0.5015, 0.3657], ["Si", 0.125, 0.125, 0.3182], ["Si", 0.375, 0.375, 0.3182], ["Si", 0.125, 0.625, 0.3182], ["Si", 0.375, 0.875, 0.3182], ["Si", 0.625, 0.125, 0.3182], ["Si", 0.875, 0.375, 0.3182], ["Si", 0.625, 0.625, 0.3182], ["Si", 0.875, 0.875, 0.3182], ["Si", 0.0, 0.0, 0.2727], ["Si", 0.25, 0.25, 0.2727], ["Si", 0.0, 0.5, 0.2727], ["Si", 0.25, 0.75, 0.2727], ["Si", 0.5, 0.0, 0.2727], ["Si", 0.75, 0.25, 0.2727], ["Si", 0.5, 0.5, 0.2727], ["Si", 0.75, 0.75, 0.2727], ["Si", 0.125, 0.375, 0.2273], ["Si", 0.375, 0.125, 0.2273], ["Si", 0.125, 0.875, 0.2273], ["Si", 0.375, 0.625, 0.2273], ["Si", 0.625, 0.375, 0.2273], ["Si", 0.875, 0.125, 0.2273], ["Si", 0.625, 0.875, 0.2273], ["Si", 0.875, 0.625, 0.2273], ["Si", 0.0, 0.25, 0.1818], ["Si", 0.25, 0.0, 0.1818], ["Si", 0.0, 0.75, 0.1818], ["Si", 0.25, 0.5, 0.1818], ["Si", 0.5, 0.25, 0.1818], ["Si", 0.75, 0.0, 0.1818], ["Si", 0.5, 0.75, 0.1818], ["Si", 0.75, 0.5, 0.1818], ["Si", 0.125, 0.125, 0.1364], ["Si", 0.375, 0.375, 0.1364], ["Si", 0.125, 0.625, 0.1364], ["Si", 0.375, 0.875, 0.1364], ["Si", 0.625, 0.125, 0.1364], ["Si", 0.875, 0.375, 0.1364], ["Si", 0.625, 0.625, 0.1364], ["Si", 0.875, 0.875, 0.1364], ["Si", 0.0037, 0.9975, 0.09], ["Si", 0.2543, 0.2455, 0.0903], ["Si", 0.0047, 0.4982, 0.0916], ["Si", 0.2546, 0.7452, 0.0899], ["Si", 0.5068, 0.9942, 0.0907], ["Si", 0.7525, 0.2443, 0.0909], ["Si", 0.5028, 0.4982, 0.0913], ["Si", 0.7532, 0.7454, 0.0895], ["Si", 0.1327, 0.3769, 0.0463], ["Si", 0.3802, 0.1162, 0.0463], ["Si", 0.1305, 0.8715, 0.0449], ["Si", 0.3826, 0.6179, 0.0437], ["Si", 0.6262, 0.371, 0.0476], ["Si", 0.873, 0.1163, 0.0441], ["Si", 0.6314, 0.8703, 0.0429], ["Si", 0.8876, 0.6242, 0.0447], ["Si", 0.9903, 0.2622, 0.0063], ["Si", 0.2782, 0.9707, 0.0001], ["Si", 0.0073, 0.7536, 0.9968], ["Si", 0.2347, 0.5196, 0.9983], ["Si", 0.5049, 0.2423, 0.0029], ["Si", 0.7839, 0.961, 0.9962], ["Si", 0.4883, 0.761, 0.9986], ["Si", 0.7771, 0.4739, 0.0065], ["Hf", 0.6724, 0.3423, 0.7412], ["O", 0.3445, 0.891, 0.8274], ["O", 0.0442, 0.5174, 0.5902], ["Hf", 0.3636, 0.3547, 0.9087], ["O", 0.4979, 0.4841, 0.5103], ["O", 0.6391, 0.2613, 0.6006], ["O", 0.5264, 0.3039, 0.7051], ["O", 0.5437, 0.0197, 0.4984], ["O", 0.9843, 0.0728, 0.7594], ["Hf", 0.0221, 0.1939, 0.6037], ["O", 0.3738, 0.8565, 0.9937], ["O", 0.4977, 0.7699, 0.6621], ["Hf", 0.642, 0.6133, 0.9054], ["Hf", 0.8529, 0.6188, 0.7057], ["Hf", 0.8843, 0.1098, 0.7007], ["Hf", 0.1577, 0.6398, 0.9128], ["O", 0.3349, 0.0816, 0.7847], ["O", 0.607, 0.5524, 0.5914], ["O", 0.9023, 0.2703, 0.7485], ["B", 0.9651, 0.1901, 0.7817], ["Hf", 0.4301, 0.5438, 0.8241], ["O", 0.5987, 0.9739, 0.8524], ["Hf", 0.9004, 0.9239, 0.5381], ["O", 0.8538, 0.9133, 0.8281], ["O", 0.9425, 0.2573, 0.8871], ["O", 0.0212, 0.7581, 0.9402], ["O", 0.3451, 0.3518, 0.4665], ["O", 0.5191, 0.0281, 0.7015], ["O", 0.5622, 0.7758, 0.747], ["O", 0.7392, 0.515, 0.9549], ["O", 0.9484, 0.0252, 0.6073], ["O", 0.2125, 0.0618, 0.8461], ["O", 0.409, 0.4298, 0.6121], ["Hf", 0.1518, 0.6466, 0.8011], ["O", 0.2297, 0.6965, 0.6866], ["O", 0.3756, 0.8744, 0.4662], ["O", 0.7761, 0.723, 0.8936], ["O", 0.0999, 0.5, 0.7691], ["O", 0.844, 0.8392, 0.4841], ["Hf", 0.5316, 0.3808, 0.5646], ["O", 0.1597, 0.1584, 0.4681], ["O", 0.5229, 0.685, 0.8557], ["O", 0.2284, 0.0237, 0.9527], ["O", 0.4671, 0.9668, 0.9249], ["O", 0.2672, 0.4926, 0.9436], ["O", 0.5786, 0.449, 0.7957], ["O", 0.4396, 0.2202, 0.5508], ["Hf", 0.1151, 0.5787, 0.646], ["O", 0.9616, 0.927, 0.6976], ["Hf", 0.9243, 0.8791, 0.7681], ["Hf", 0.926, 0.8288, 0.8867], ["O", 0.1926, 0.1948, 0.5925], ["Hf", 0.339, 0.0761, 0.7131], ["O", 0.0225, 0.4955, 0.5121], ["O", 0.0548, 0.7263, 0.8535], ["O", 0.5369, 0.0426, 0.6018], ["O", 0.3322, 0.6356, 0.7769], ["O", 0.204, 0.0174, 0.6747], ["Hf", 0.7156, 0.0422, 0.8118], ["O", 0.4273, 0.5481, 0.6871], ["O", 0.0051, 0.2232, 0.6701], ["O", 0.7623, 0.7555, 0.6728], ["O", 0.7892, 0.0624, 0.5399], ["Hf", 0.1493, 0.8555, 0.7005], ["O", 0.4082, 0.3129, 0.9701], ["O", 0.9914, 0.9959, 0.8982], ["Hf", 0.4412, 0.6295, 0.6203], ["O", 0.878, 0.7056, 0.7612], ["O", 0.6642, 0.2713, 0.508], ["Hf", 0.8886, 0.8598, 0.6356], ["Hf", 0.3482, 0.1032, 0.591], ["B", 0.2969, 0.0009, 0.8196], ["Hf", 0.4046, 0.7169, 0.7212], ["O", 0.7488, 0.0021, 0.6607], ["O", 0.7473, 0.9813, 0.9439], ["O", 0.2041, 0.734, 0.4995], ["O", 0.5401, 0.7113, 0.9494], ["O", 0.0221, 0.8147, 0.5796], ["O", 0.7423, 0.4409, 0.8727], ["O", 0.0572, 0.2129, 0.9622], ["Hf", 0.1966, 0.7908, 0.5613], ["O", 0.7281, 0.4981, 0.7178], ["O", 0.078, 0.256, 0.7916], ["O", 0.6053, 0.1675, 0.974], ["O", 0.3759, 0.3589, 0.8279], ["O", 0.1028, 0.8113, 0.7647], ["O", 0.2811, 0.9421, 0.5735], ["Hf", 0.0775, 0.3604, 0.7256], ["O", 0.6679, 0.6784, 0.4908], ["O", 0.3212, 0.8865, 0.7281], ["O", 0.4804, 0.7471, 0.5695], ["O", 0.0016, 0.7232, 0.6639], ["Hf", 0.5964, 0.1511, 0.6549], ["O", 0.7355, 0.218, 0.6941], ["Hf", 0.8823, 0.4144, 0.9161], ["O", 0.5013, 0.2253, 0.889], ["Hf", 0.6078, 0.3281, 0.8483], ["O", 0.7767, 0.8146, 0.5807], ["O", 0.5045, 0.4694, 0.8867], ["O", 0.8906, 0.8582, 0.9958], ["Hf", 0.3701, 0.372, 0.677], ["O", 0.8576, 0.3773, 0.4696], ["O", 0.0154, 0.5147, 0.9045], ["Hf", 0.4321, 0.8365, 0.8822], ["Hf", 0.2477, 0.2326, 0.8139], ["O", 0.9812, 0.4929, 0.6891], ["O", 0.3936, 0.1832, 0.6532], ["O", 0.8828, 0.161, 0.8193], ["Hf", 0.1209, 0.1115, 0.912], ["O", 0.1933, 0.4271, 0.6739], ["O", 0.0458, 0.9936, 0.5084], ["O", 0.9707, 0.3275, 0.5627], ["O", 0.2582, 0.6556, 0.6024], ["B", 0.8603, 0.1991, 0.8618], ["Hf", 0.6049, 0.0734, 0.9162], ["Hf", 0.6211, 0.1173, 0.546], ["O", 0.1354, 0.6295, 0.9859], ["B", 0.011, 0.4448, 0.5548], ["O", 0.2907, 0.7624, 0.9098], ["Hf", 0.6449, 0.7022, 0.555], ["Hf", 0.6301, 0.8734, 0.6983], ["O", 0.2635, 0.2634, 0.7309], ["O", 0.8836, 0.3671, 0.9856], ["O", 0.2181, 0.2635, 0.8835], ["O", 0.7378, 0.1788, 0.8737], ["O", 0.7527, 0.9686, 0.7499], ["O", 0.2506, 0.5693, 0.8528], ["O", 0.6466, 0.2145, 0.7938]]}, "structure_after_r2scan": {"lattice_angstrom": [[10.88, 0.0, 0.0], [0.0, 10.88, 0.0], [0.0, 0.0, 29.92]], "sites_fractional": [["Si", 0.0578, 0.0513, 0.4572], ["Si", 0.253, 0.2548, 0.4417], ["Si", 0.9734, 0.4725, 0.4583], ["Si", 0.2676, 0.7816, 0.4532], ["Si", 0.4847, 0.9747, 0.4521], ["Si", 0.749, 0.283, 0.4588], ["Si", 0.454, 0.4593, 0.4582], ["Si", 0.7483, 0.7497, 0.45], ["Si", 0.1144, 0.3809, 0.4068], ["Si", 0.3841, 0.1212, 0.406], ["Si", 0.1281, 0.8896, 0.409], ["Si", 0.368, 0.622, 0.4142], ["Si", 0.613, 0.3796, 0.4102], ["Si", 0.8746, 0.1307, 0.4185], ["Si", 0.6231, 0.8718, 0.4058], ["Si", 0.879, 0.6215, 0.4107], ["Si", 0.9922, 0.2473, 0.3646], ["Si", 0.2538, 0.002, 0.3614], ["Si", 0.0018, 0.7532, 0.3654], ["Si", 0.2474, 0.5035, 0.364], ["Si", 0.5036, 0.2504, 0.3622], ["Si", 0.7551, 0.0041, 0.3661], ["Si", 0.4952, 0.7426, 0.3642], ["Si", 0.7481, 0.5005, 0.3646], ["Si", 0.125, 0.125, 0.3182], ["Si", 0.375, 0.375, 0.3182], ["Si", 0.125, 0.625, 0.3182], ["Si", 0.375, 0.875, 0.3182], ["Si", 0.625, 0.125, 0.3182], ["Si", 0.875, 0.375, 0.3182], ["Si", 0.625, 0.625, 0.3182], ["Si", 0.875, 0.875, 0.3182], ["Si", 0.0, 0.0, 0.2727], ["Si", 0.25, 0.25, 0.2727], ["Si", 0.0, 0.5, 0.2727], ["Si", 0.25, 0.75, 0.2727], ["Si", 0.5, 0.0, 0.2727], ["Si", 0.75, 0.25, 0.2727], ["Si", 0.5, 0.5, 0.2727], ["Si", 0.75, 0.75, 0.2727], ["Si", 0.125, 0.375, 0.2273], ["Si", 0.375, 0.125, 0.2273], ["Si", 0.125, 0.875, 0.2273], ["Si", 0.375, 0.625, 0.2273], ["Si", 0.625, 0.375, 0.2273], ["Si", 0.875, 0.125, 0.2273], ["Si", 0.625, 0.875, 0.2273], ["Si", 0.875, 0.625, 0.2273], ["Si", 0.0, 0.25, 0.1818], ["Si", 0.25, 0.0, 0.1818], ["Si", 0.0, 0.75, 0.1818], ["Si", 0.25, 0.5, 0.1818], ["Si", 0.5, 0.25, 0.1818], ["Si", 0.75, 0.0, 0.1818], ["Si", 0.5, 0.75, 0.1818], ["Si", 0.75, 0.5, 0.1818], ["Si", 0.125, 0.125, 0.1364], ["Si", 0.375, 0.375, 0.1364], ["Si", 0.125, 0.625, 0.1364], ["Si", 0.375, 0.875, 0.1364], ["Si", 0.625, 0.125, 0.1364], ["Si", 0.875, 0.375, 0.1364], ["Si", 0.625, 0.625, 0.1364], ["Si", 0.875, 0.875, 0.1364], ["Si", 0.0005, 1.0, 0.09], ["Si", 0.2521, 0.2479, 0.0902], ["Si", 0.0024, 0.5005, 0.0916], ["Si", 0.2517, 0.7477, 0.0899], ["Si", 0.5038, 0.9968, 0.0905], ["Si", 0.75, 0.2465, 0.0908], ["Si", 0.4997, 0.5009, 0.0913], ["Si", 0.7505, 0.7481, 0.0895], ["Si", 0.1296, 0.3791, 0.0457], ["Si", 0.3763, 0.1189, 0.0458], ["Si", 0.1257, 0.8737, 0.0448], ["Si", 0.3788, 0.6206, 0.0432], ["Si", 0.6219, 0.3738, 0.0475], ["Si", 0.869, 0.1186, 0.0435], ["Si", 0.6267, 0.8726, 0.0425], ["Si", 0.884, 0.6272, 0.0446], ["Si", 0.9834, 0.2678, 0.0066], ["Si", 0.2717, 0.9748, 0.0005], ["Si", 0.0012, 0.7579, 0.9966], ["Si", 0.2283, 0.5252, 0.9984], ["Si", 0.5004, 0.2463, 0.0029], ["Si", 0.7773, 0.9643, 0.9959], ["Si", 0.4812, 0.7661, 0.9981], ["Si", 0.7704, 0.4795, 0.0068], ["Hf", 0.6728, 0.3447, 0.7389], ["O", 0.3341, 0.8994, 0.8279], ["O", 0.0379, 0.5411, 0.5867], ["Hf", 0.3581, 0.36, 0.909], ["O", 0.501, 0.4866, 0.5094], ["O", 0.6359, 0.2655, 0.5999], ["O", 0.5265, 0.3109, 0.7008], ["O", 0.5515, 0.0193, 0.4979], ["O", 0.9644, 0.0874, 0.7536], ["Hf", 0.0216, 0.2123, 0.6035], ["O", 0.3668, 0.8609, 0.9916], ["O", 0.4835, 0.777, 0.6607], ["Hf", 0.635, 0.6176, 0.9052], ["Hf", 0.841, 0.6279, 0.7033], ["Hf", 0.888, 0.1161, 0.6909], ["Hf", 0.1488, 0.6436, 0.9127], ["O", 0.3168, 0.0879, 0.7837], ["O", 0.6033, 0.5579, 0.5912], ["O", 0.893, 0.2949, 0.7477], ["B", 0.9514, 0.2039, 0.7774], ["Hf", 0.423, 0.5508, 0.8236], ["O", 0.5885, 0.9805, 0.8515], ["Hf", 0.8919, 0.9191, 0.532], ["O", 0.8469, 0.9246, 0.828], ["O", 0.9363, 0.2625, 0.8842], ["O", 0.013, 0.7619, 0.9397], ["O", 0.3449, 0.3545, 0.467], ["O", 0.5067, 0.0341, 0.7004], ["O", 0.5478, 0.7777, 0.7458], ["O", 0.7318, 0.521, 0.955], ["O", 0.9384, 0.0546, 0.6238], ["O", 0.2, 0.0687, 0.8462], ["O", 0.4024, 0.4365, 0.6102], ["Hf", 0.1449, 0.6553, 0.8014], ["O", 0.213, 0.7016, 0.6882], ["O", 0.3771, 0.8781, 0.4675], ["O", 0.7667, 0.7293, 0.8925], ["O", 0.0948, 0.511, 0.7684], ["O", 0.8394, 0.8427, 0.4778], ["Hf", 0.5289, 0.3857, 0.5644], ["O", 0.1598, 0.1602, 0.4694], ["O", 0.5144, 0.6906, 0.8556], ["O", 0.2174, 0.0312, 0.9538], ["O", 0.4586, 0.9754, 0.9243], ["O", 0.2602, 0.4979, 0.9437], ["O", 0.57, 0.4559, 0.7945], ["O", 0.44, 0.2265, 0.548], ["Hf", 0.1065, 0.59, 0.6451], ["O", 0.9436, 0.927, 0.6983], ["Hf", 0.908, 0.8865, 0.7669], ["Hf", 0.9173, 0.8346, 0.8866], ["O", 0.1908, 0.2044, 0.592], ["Hf", 0.3254, 0.0842, 0.7122], ["O", 0.022, 0.5075, 0.509], ["O", 0.045, 0.7323, 0.8533], ["O", 0.5309, 0.0499, 0.6002], ["O", 0.3243, 0.6452, 0.777], ["O", 0.1805, 0.0312, 0.6782], ["Hf", 0.7044, 0.0468, 0.8106], ["O", 0.416, 0.5548, 0.6856], ["O", 0.0045, 0.2518, 0.6686], ["O", 0.7485, 0.7619, 0.6699], ["O", 0.7947, 0.0624, 0.5455], ["Hf", 0.1339, 0.8625, 0.7009], ["O", 0.4037, 0.3185, 0.97], ["O", 0.983, 0.0009, 0.8992], ["Hf", 0.4344, 0.6367, 0.6186], ["O", 0.8662, 0.713, 0.7589], ["O", 0.6714, 0.2682, 0.5062], ["Hf", 0.8727, 0.8701, 0.6338], ["Hf", 0.348, 0.1127, 0.5882], ["B", 0.2834, 0.0075, 0.8194], ["Hf", 0.391, 0.7224, 0.7197], ["O", 0.7315, 0.0041, 0.659], ["O", 0.739, 0.9848, 0.9435], ["O", 0.2019, 0.744, 0.5006], ["O", 0.5315, 0.7189, 0.9481], ["O", 0.0112, 0.843, 0.5801], ["O", 0.7329, 0.4443, 0.8732], ["O", 0.0439, 0.2246, 0.9601], ["Hf", 0.1862, 0.8053, 0.5611], ["O", 0.721, 0.5034, 0.7158], ["O", 0.0715, 0.2597, 0.7876], ["O", 0.6003, 0.1748, 0.9725], ["O", 0.3677, 0.3645, 0.8265], ["O", 0.0897, 0.8229, 0.765], ["O", 0.2766, 0.9518, 0.5731], ["Hf", 0.0705, 0.3731, 0.724], ["O", 0.6676, 0.6784, 0.4884], ["O", 0.3091, 0.8932, 0.7256], ["O", 0.4762, 0.7508, 0.5675], ["O", 0.9889, 0.7341, 0.6602], ["Hf", 0.5894, 0.1553, 0.6544], ["O", 0.7342, 0.2185, 0.6921], ["Hf", 0.8745, 0.4152, 0.9163], ["O", 0.4949, 0.2317, 0.8878], ["Hf", 0.599, 0.3344, 0.8466], ["O", 0.7711, 0.8136, 0.5768], ["O", 0.4951, 0.4754, 0.8856], ["O", 0.8841, 0.8616, 0.9943], ["Hf", 0.363, 0.3778, 0.6754], ["O", 0.8587, 0.381, 0.4694], ["O", 0.0049, 0.5184, 0.905], ["Hf", 0.4244, 0.8424, 0.8826], ["Hf", 0.2359, 0.241, 0.8149], ["O", 0.9754, 0.5081, 0.6882], ["O", 0.3842, 0.1872, 0.6514], ["O", 0.8729, 0.1712, 0.8157], ["Hf", 0.1109, 0.1177, 0.9124], ["O", 0.187, 0.438, 0.6712], ["O", 0.0431, 0.9919, 0.5074], ["O", 0.9716, 0.3461, 0.5626], ["O", 0.251, 0.6734, 0.6031], ["B", 0.8534, 0.205, 0.8589], ["Hf", 0.5984, 0.0796, 0.9156], ["Hf", 0.6248, 0.1211, 0.5449], ["O", 0.1297, 0.6355, 0.9852], ["B", 0.0098, 0.4628, 0.5522], ["O", 0.2805, 0.7678, 0.9081], ["Hf", 0.6385, 0.7016, 0.552], ["Hf", 0.6169, 0.8787, 0.6982], ["O", 0.2611, 0.2741, 0.7278], ["O", 0.876, 0.3728, 0.9864], ["O", 0.2112, 0.2692, 0.8836], ["O", 0.7322, 0.1818, 0.8718], ["O", 0.7321, 0.962, 0.7507], ["O", 0.2411, 0.5735, 0.8521], ["O", 0.6382, 0.2208, 0.7919]]}, "definitions": "The barrier for holes is the channel's valence edge less the insulator's, and that for electrons is the insulator's conduction edge less the channel's. By our own rule, the glass's valence edge passes over one filled level for every 20 anions, which in oxides usually puts it 0.2 to 0.7 eV under the highest, and with nitrogen can put it further. Its conduction edge passes over up to as many empty levels that are spread over fewer than ten atoms.", "run_times": ["r²SCAN and HSE06 on the channel's crystal in our DFT code (8 atoms): 26 s on 16 vCPUs (Intel Xeon).", "melt, quench and vibrations of the glass with PET-MAD, 6 runs (103 atoms): 1,745 to 2,161 s each on 4 vCPUs (AMD EPYC).", "r²SCAN relaxation of the glass in our DFT code, 6 runs (103 atoms): 133 to 695 s each on 16 vCPUs (AMD EPYC, Intel Xeon).", "levels of the glass in our DFT code, once with HSE06 and twice with dielectric-dependent PBE0, 6 runs (103 atoms): 471 to 980 s each on 16 vCPUs (AMD EPYC).", "melt and quench of the insulator on the channel with PET-MAD, 10 runs (216 atoms): 718 to 1,140 s each on 16 vCPUs (Intel Xeon).", "r²SCAN relaxation of the stack in our DFT code, 10 runs (216 atoms): 165 to 324 s each on 16 vCPUs (AMD EPYC, Intel Xeon)."]}